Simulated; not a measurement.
{"series": "Fluorite oxides with 1 Gd on cation sites and 1 F on anion sites, in a cell of 32 formula units, stress-free", "what_changes": "the host", "about": "These values are gathered from the members' own records, and the series may have further members that aren't given here. A pair of members is compared in the methods that have both. The methods disagree on it if two put it in opposite orders, each by more than any stated margin, and it's otherwise too close to tell if one is within that margin. Signs are counted likewise. A percentage is null where the mean size is within the margin. Agreement between methods doesn't show that they're right.", "quantities": [{"quantity": "the monoclinic (P2₁/c) phase's energy over the polar phase's, in meV per formula unit", "methods_and_checks": ["DFT, from structures that the learned potential PET-MAD proposed. Each semilocal functional has its own relaxations, and any other method is a single point on those of r²SCAN+rVV10. The nearest checks against measurements follow, for r²SCAN+rVV10. The tetragonal phase's energy over the monoclinic's at 0 K, against the heats of that change in hot HfO2 and ZrO2: 28% too high on 2 values (mark 30%); the change is 98% off. This missed our marks. Whether the dopants with which one lab found a high remanent polarisation (Y, La, Sr, Ba, Nd, Sm and Er) favour polar over monoclinic HfO2, at 6.25%, more than those with a low one (Al, Ga, In, Mg, Co and Ni): 42 of 42 pairs go the right way. This met our marks. The order within either group wasn't tested. Which way HfO2's phases move with more Y, Sr, Ba, Mg or Ce, against experiment: 5 of 6 go the right way. This met our marks. The wrong one is Mg's."], "members": [{"member": "Hf0.5Zr0.5O2", "r²SCAN+rVV10": -34.7, "r²SCAN": -51.4, "PBEsol": -52.4, "LDA": -39.9, "HSE06": -61.5}, {"member": "HfO2", "r²SCAN+rVV10": -39.6, "r²SCAN": -56.9, "PBEsol": -56.5, "LDA": -45.1, "HSE06": -64.9}, {"member": "ZrO2", "r²SCAN+rVV10": -29.7, "r²SCAN": -45.8, "PBEsol": -48.4, "LDA": -35.1, "HSE06": -57.8}], "agreement": {"margin": 2.0, "all methods": {"on_each_member's_sign": {"agree": 3, "disagree": 0}, "on_each_pair's_order": {"agree": 3, "disagree": 0}}, "r²SCAN against r²SCAN+rVV10": {"on_each_member's_sign": {"agree": 3, "disagree": 0}, "on_each_pair's_order": {"agree": 3, "disagree": 0}, "mean_difference": -16.7, "mean_absolute_difference_as_percent_of_the_mean_size": 48.2, "mean_absolute_difference_in_changes_between_members_as_percent_of_their_mean_size": 12.1}, "PBEsol against r²SCAN+rVV10": {"on_each_member's_sign": {"agree": 3, "disagree": 0}, "on_each_pair's_order": {"agree": 3, "disagree": 0}, "mean_difference": -17.8, "mean_absolute_difference_as_percent_of_the_mean_size": 51.2, "mean_absolute_difference_in_changes_between_members_as_percent_of_their_mean_size": 18.2}, "LDA against r²SCAN+rVV10": {"on_each_member's_sign": {"agree": 3, "disagree": 0}, "on_each_pair's_order": {"agree": 3, "disagree": 0}, "mean_difference": -5.37, "mean_absolute_difference_as_percent_of_the_mean_size": 15.5, "mean_absolute_difference_in_changes_between_members_as_percent_of_their_mean_size": 3.0}, "HSE06 against r²SCAN+rVV10": {"on_each_member's_sign": {"agree": 3, "disagree": 0}, "on_each_pair's_order": {"agree": 3, "disagree": 0}, "mean_difference": -26.7, "mean_absolute_difference_as_percent_of_the_mean_size": 77.1, "mean_absolute_difference_in_changes_between_members_as_percent_of_their_mean_size": 28.3}}}, {"quantity": "the tetragonal (P4₂/nmc) phase's energy over the polar phase's, in meV per formula unit", "methods_and_checks": ["DFT, from structures that the learned potential PET-MAD proposed. Each semilocal functional has its own relaxations, and any other method is a single point on those of r²SCAN+rVV10. The nearest checks against measurements follow, for r²SCAN+rVV10. The tetragonal phase's energy over the monoclinic's at 0 K, against the heats of that change in hot HfO2 and ZrO2: 28% too high on 2 values (mark 30%); the change is 98% off. This missed our marks. Whether the dopants with which one lab found a high remanent polarisation (Y, La, Sr, Ba, Nd, Sm and Er) favour polar over monoclinic HfO2, at 6.25%, more than those with a low one (Al, Ga, In, Mg, Co and Ni): 42 of 42 pairs go the right way. This met our marks. The order within either group wasn't tested. Which way HfO2's phases move with more Y, Sr, Ba, Mg or Ce, against experiment: 5 of 6 go the right way. This met our marks. The wrong one is Mg's."], "members": [{"member": "Hf0.5Zr0.5O2", "r²SCAN+rVV10": 51.8, "r²SCAN": 54.2, "PBEsol": 48.7, "LDA": 37.0, "HSE06": 52.7}, {"member": "HfO2", "note": "Its own record lists a doubt. In r²SCAN, the tetragonal phase distorted past our own limits for counting it as that phase.", "r²SCAN+rVV10": 77.9, "PBEsol": 72.1, "LDA": 65.2, "HSE06": 74.0}, {"member": "ZrO2", "r²SCAN+rVV10": 27.6, "r²SCAN": 31.2, "PBEsol": 26.8, "LDA": 10.8, "HSE06": 32.7}], "agreement": {"margin": 2.0, "all methods": {"on_each_member's_sign": {"agree": 3, "disagree": 0}, "on_each_pair's_order": {"agree": 3, "disagree": 0}}, "PBEsol against r²SCAN+rVV10": {"on_each_member's_sign": {"agree": 3, "disagree": 0}, "on_each_pair's_order": {"agree": 3, "disagree": 0}, "mean_difference": -3.23, "mean_absolute_difference_as_percent_of_the_mean_size": 6.2, "mean_absolute_difference_in_changes_between_members_as_percent_of_their_mean_size": 9.9}, "LDA against r²SCAN+rVV10": {"on_each_member's_sign": {"agree": 3, "disagree": 0}, "on_each_pair's_order": {"agree": 3, "disagree": 0}, "mean_difference": -14.8, "mean_absolute_difference_as_percent_of_the_mean_size": 28.2, "mean_absolute_difference_in_changes_between_members_as_percent_of_their_mean_size": 8.2}, "HSE06 against r²SCAN+rVV10": {"on_each_member's_sign": {"agree": 3, "disagree": 0}, "on_each_pair's_order": {"agree": 3, "disagree": 0}, "mean_difference": 0.7, "mean_absolute_difference_as_percent_of_the_mean_size": 6.3, "mean_absolute_difference_in_changes_between_members_as_percent_of_their_mean_size": 17.9}, "r²SCAN against r²SCAN+rVV10": {"on_each_member's_sign": {"agree": 2, "disagree": 0}, "on_each_pair's_order": {"agree": 1, "disagree": 0}, "mean_difference": 3.0, "mean_absolute_difference_as_percent_of_the_mean_size": 7.6, "mean_absolute_difference_in_changes_between_members_as_percent_of_their_mean_size": 5.0}}}, {"quantity": "the polar phase's gap, in eV", "methods_and_checks": ["DFT, from structures that the learned potential PET-MAD proposed. Each semilocal functional has its own relaxations, and any other method is a single point on those of r²SCAN+rVV10. The gap counts a defect's level. The nearest checks against measurements follow. The HSE06 gap, against a film of Hf0.5Zr0.5O2: 6% too high on 1 value (mark 10%). This met our marks."], "members": [{"member": "Hf0.5Zr0.5O2", "r²SCAN+rVV10": 4.57, "r²SCAN": 4.56, "PBEsol": 4.02, "LDA": 4.04, "HSE06": 5.7}, {"member": "HfO2", "r²SCAN+rVV10": 4.94, "r²SCAN": 4.95, "PBEsol": 4.35, "LDA": 4.34, "HSE06": 6.11}, {"member": "ZrO2", "r²SCAN+rVV10": 4.41, "r²SCAN": 4.41, "PBEsol": 3.88, "LDA": 3.91, "HSE06": 5.53}], "agreement": {"margin": 0.03, "all methods": {"on_each_member's_sign": {"agree": 3, "disagree": 0}, "on_each_pair's_order": {"agree": 3, "disagree": 0}}, "r²SCAN against r²SCAN+rVV10": {"on_each_member's_sign": {"agree": 3, "disagree": 0}, "on_each_pair's_order": {"agree": 3, "disagree": 0}, "mean_difference": 0.0, "mean_absolute_difference_as_percent_of_the_mean_size": 0.1, "mean_absolute_difference_in_changes_between_members_as_percent_of_their_mean_size": 3.8}, "PBEsol against r²SCAN+rVV10": {"on_each_member's_sign": {"agree": 3, "disagree": 0}, "on_each_pair's_order": {"agree": 3, "disagree": 0}, "mean_difference": -0.557, "mean_absolute_difference_as_percent_of_the_mean_size": 12.0, "mean_absolute_difference_in_changes_between_members_as_percent_of_their_mean_size": 11.3}, "LDA against r²SCAN+rVV10": {"on_each_member's_sign": {"agree": 3, "disagree": 0}, "on_each_pair's_order": {"agree": 3, "disagree": 0}, "mean_difference": -0.543, "mean_absolute_difference_as_percent_of_the_mean_size": 11.7, "mean_absolute_difference_in_changes_between_members_as_percent_of_their_mean_size": 18.9}, "HSE06 against r²SCAN+rVV10": {"on_each_member's_sign": {"agree": 3, "disagree": 0}, "on_each_pair's_order": {"agree": 3, "disagree": 0}, "mean_difference": 1.14, "mean_absolute_difference_as_percent_of_the_mean_size": 24.6, "mean_absolute_difference_in_changes_between_members_as_percent_of_their_mean_size": 9.4}}}, {"quantity": "the barrier to uniform reversal by the tetragonal structure, in meV per formula unit", "methods_and_checks": ["DFT, from structures that the learned potential PET-MAD proposed. Each semilocal functional has its own relaxations, and any other method is a single point on those of r²SCAN+rVV10. A barrier is its top over the starting state, so it leaves out the larger climb from any lower structure on the way. Barriers have no measured values. The nearest checks against measurements follow, for r²SCAN+rVV10. The steepest slope of a uniform reversal's energy against its polarisation, on the route where it's least, against the coercive fields along c of (111) HfO2 films with Ce, Y or Zr: 7.7 times as large on 5 values (mark 50%). This missed our marks. Films switch by nuclei and moving walls."], "members": [{"member": "Hf0.5Zr0.5O2", "r²SCAN+rVV10": 59.3, "r²SCAN": 57.9, "PBEsol": 56.3, "LDA": 54.0, "HSE06": 56.5}, {"member": "HfO2", "r²SCAN+rVV10": 82.2, "r²SCAN": 81.6, "PBEsol": 76.3, "LDA": 74.5, "HSE06": 76.7}, {"member": "ZrO2", "r²SCAN+rVV10": 40.7, "r²SCAN": 39.6, "PBEsol": 39.9, "LDA": 37.0, "HSE06": 39.4}], "agreement": {"margin": 2.0, "all methods": {"on_each_member's_sign": {"agree": 3, "disagree": 0}, "on_each_pair's_order": {"agree": 3, "disagree": 0}}, "r²SCAN against r²SCAN+rVV10": {"on_each_member's_sign": {"agree": 3, "disagree": 0}, "on_each_pair's_order": {"agree": 3, "disagree": 0}, "mean_difference": -1.03, "mean_absolute_difference_as_percent_of_the_mean_size": 1.7, "mean_absolute_difference_in_changes_between_members_as_percent_of_their_mean_size": 1.9}, "PBEsol against r²SCAN+rVV10": {"on_each_member's_sign": {"agree": 3, "disagree": 0}, "on_each_pair's_order": {"agree": 3, "disagree": 0}, "mean_difference": -3.23, "mean_absolute_difference_as_percent_of_the_mean_size": 5.3, "mean_absolute_difference_in_changes_between_members_as_percent_of_their_mean_size": 12.3}, "LDA against r²SCAN+rVV10": {"on_each_member's_sign": {"agree": 3, "disagree": 0}, "on_each_pair's_order": {"agree": 3, "disagree": 0}, "mean_difference": -5.57, "mean_absolute_difference_as_percent_of_the_mean_size": 9.2, "mean_absolute_difference_in_changes_between_members_as_percent_of_their_mean_size": 9.6}, "HSE06 against r²SCAN+rVV10": {"on_each_member's_sign": {"agree": 3, "disagree": 0}, "on_each_pair's_order": {"agree": 3, "disagree": 0}, "mean_difference": -3.2, "mean_absolute_difference_as_percent_of_the_mean_size": 5.3, "mean_absolute_difference_in_changes_between_members_as_percent_of_their_mean_size": 10.1}}}, {"quantity": "the barrier to uniform reversal across the cation planes, in meV per formula unit", "methods_and_checks": ["DFT, from structures that the learned potential PET-MAD proposed. Each semilocal functional has its own relaxations, and any other method is a single point on those of r²SCAN+rVV10. A barrier is its top over the starting state, so it leaves out the larger climb from any lower structure on the way. Barriers have no measured values. The nearest checks against measurements follow, for r²SCAN+rVV10. The steepest slope of a uniform reversal's energy against its polarisation, on the route where it's least, against the coercive fields along c of (111) HfO2 films with Ce, Y or Zr: 7.7 times as large on 5 values (mark 50%). This missed our marks. Films switch by nuclei and moving walls."], "members": [{"member": "Hf0.5Zr0.5O2", "r²SCAN+rVV10": 143.3, "r²SCAN": 156.0, "PBEsol": 147.9, "LDA": 144.8, "HSE06": 175.7}, {"member": "HfO2", "r²SCAN+rVV10": 163.1, "r²SCAN": 176.5, "PBEsol": 166.2, "LDA": 163.1, "HSE06": 194.3}, {"member": "ZrO2", "r²SCAN+rVV10": 126.8, "r²SCAN": 139.4, "PBEsol": 132.7, "LDA": 129.8, "HSE06": 160.2}], "agreement": {"margin": 2.0, "all methods": {"on_each_member's_sign": {"agree": 3, "disagree": 0}, "on_each_pair's_order": {"agree": 3, "disagree": 0}}, "r²SCAN against r²SCAN+rVV10": {"on_each_member's_sign": {"agree": 3, "disagree": 0}, "on_each_pair's_order": {"agree": 3, "disagree": 0}, "mean_difference": 12.9, "mean_absolute_difference_as_percent_of_the_mean_size": 8.9, "mean_absolute_difference_in_changes_between_members_as_percent_of_their_mean_size": 2.2}, "PBEsol against r²SCAN+rVV10": {"on_each_member's_sign": {"agree": 3, "disagree": 0}, "on_each_pair's_order": {"agree": 3, "disagree": 0}, "mean_difference": 4.53, "mean_absolute_difference_as_percent_of_the_mean_size": 3.1, "mean_absolute_difference_in_changes_between_members_as_percent_of_their_mean_size": 7.7}, "LDA against r²SCAN+rVV10": {"on_each_member's_sign": {"agree": 3, "disagree": 0}, "on_each_pair's_order": {"agree": 3, "disagree": 0}, "mean_difference": 1.5, "mean_absolute_difference_as_percent_of_the_mean_size": 1.0, "mean_absolute_difference_in_changes_between_members_as_percent_of_their_mean_size": 8.3}, "HSE06 against r²SCAN+rVV10": {"on_each_member's_sign": {"agree": 3, "disagree": 0}, "on_each_pair's_order": {"agree": 3, "disagree": 0}, "mean_difference": 32.3, "mean_absolute_difference_as_percent_of_the_mean_size": 22.4, "mean_absolute_difference_in_changes_between_members_as_percent_of_their_mean_size": 6.1}}}, {"quantity": "the barrier on the lowest free path found, in meV per formula unit", "methods_and_checks": ["DFT, from structures that the learned potential PET-MAD proposed. Each semilocal functional has its own relaxations, and any other method is a single point on those of r²SCAN+rVV10. A barrier is its top over the starting state, so it leaves out the larger climb from any lower structure on the way. On a free path the rows of atoms needn't reverse in step, so its barrier depends on the cell's size. The main method is r²SCAN+rVV10. The other methods have only the saddle that is highest in the main one. Barriers have no measured values. The nearest checks against measurements follow, for r²SCAN+rVV10. The steepest slope of a uniform reversal's energy against its polarisation, on the route where it's least, against the coercive fields along c of (111) HfO2 films with Ce, Y or Zr: 7.7 times as large on 5 values (mark 50%). This missed our marks. Films switch by nuclei and moving walls."], "members": [{"member": "Hf0.5Zr0.5O2", "r²SCAN+rVV10": 54.7, "r²SCAN": 59.0, "PBEsol": 54.1, "LDA": 54.0}, {"member": "HfO2", "r²SCAN+rVV10": 58.4, "r²SCAN": 62.5, "PBEsol": 57.1, "LDA": 57.1}, {"member": "ZrO2", "note": "Its rows are in step at its top.", "r²SCAN+rVV10": 39.3, "r²SCAN": 38.5, "PBEsol": 38.4, "LDA": 34.6, "HSE06": 38.3}]}, {"quantity": "the polarisation that reverses by the tetragonal structure, in μC/cm²", "methods_and_checks": ["DFT, from structures that the learned potential PET-MAD proposed. Each semilocal functional has its own relaxations, and any other method is a single point on those of r²SCAN+rVV10. The nearest checks against measurements follow, for r²SCAN+rVV10. The polarisation by the tetragonal route, against spontaneous ones inferred from Y-doped HfO2 films: 12% off on 3 values (mark 20%). This met our marks. That polarisation, against √3 times the remanent one of (111) HfO2 films with Ce, Y or Zr: 2.1 times as large on 5 values (mark 20%); the changes are 46% off; 2 of 2 go the right way. This missed our marks. A remanent value counts only the part of a film that is polar and switches."], "members": [{"member": "Hf0.5Zr0.5O2", "r²SCAN+rVV10": 52.1, "r²SCAN": 50.1, "PBEsol": 52.5, "LDA": 54.6}, {"member": "HfO2", "r²SCAN+rVV10": 52.2, "r²SCAN": 50.2, "PBEsol": 52.4, "LDA": 54.8}, {"member": "ZrO2", "r²SCAN+rVV10": 51.7, "r²SCAN": 49.7, "PBEsol": 52.4, "LDA": 54.3}], "agreement": {"margin": 0.3, "all methods": {"on_each_member's_sign": {"agree": 3, "disagree": 0}, "on_each_pair's_order": {"agree": 0, "disagree": 0, "too_close_to_tell": 3}}, "r²SCAN against r²SCAN+rVV10": {"on_each_member's_sign": {"agree": 3, "disagree": 0}, "on_each_pair's_order": {"agree": 2, "disagree": 0, "too_close_to_tell": 1}, "mean_difference": -2.0, "mean_absolute_difference_as_percent_of_the_mean_size": 3.8, "mean_absolute_difference_in_changes_between_members_as_percent_of_their_mean_size": 0.0}, "PBEsol against r²SCAN+rVV10": {"on_each_member's_sign": {"agree": 3, "disagree": 0}, "on_each_pair's_order": {"agree": 0, "disagree": 0, "too_close_to_tell": 3}, "mean_difference": 0.433, "mean_absolute_difference_as_percent_of_the_mean_size": 0.8, "mean_absolute_difference_in_changes_between_members_as_percent_of_their_mean_size": 100.0}, "LDA against r²SCAN+rVV10": {"on_each_member's_sign": {"agree": 3, "disagree": 0}, "on_each_pair's_order": {"agree": 1, "disagree": 0, "too_close_to_tell": 2}, "mean_difference": 2.57, "mean_absolute_difference_as_percent_of_the_mean_size": 4.9, "mean_absolute_difference_in_changes_between_members_as_percent_of_their_mean_size": 20.0}}}, {"quantity": "the polarisation that reverses across the cation planes, in μC/cm²", "methods_and_checks": ["DFT, from structures that the learned potential PET-MAD proposed. Each semilocal functional has its own relaxations, and any other method is a single point on those of r²SCAN+rVV10. The nearest checks against measurements follow, for r²SCAN+rVV10. The polarisation by the tetragonal route, against spontaneous ones inferred from Y-doped HfO2 films: 12% off on 3 values (mark 20%). This met our marks. That polarisation, against √3 times the remanent one of (111) HfO2 films with Ce, Y or Zr: 2.1 times as large on 5 values (mark 20%); the changes are 46% off; 2 of 2 go the right way. This missed our marks. A remanent value counts only the part of a film that is polar and switches."], "members": [{"member": "Hf0.5Zr0.5O2", "r²SCAN+rVV10": 66.0, "r²SCAN": 67.5, "PBEsol": 66.0, "LDA": 65.8}, {"member": "HfO2", "r²SCAN+rVV10": 66.9, "r²SCAN": 68.2, "PBEsol": 66.8, "LDA": 66.5}, {"member": "ZrO2", "r²SCAN+rVV10": 65.4, "r²SCAN": 66.9}]}]}